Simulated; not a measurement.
{"formula": "TiCoRhGe", "space_group": "F-43m", "property": "orbital make-up of the electronic states", "method": {"name": "r²SCAN, with Löwdin's projections of the states", "program": "our DFT code", "known_error": "In our tests on 61 crystals, our DFT code and VASP agreed within 0.05 eV on a centre and 1 point on a share nine times in ten, but another choice of orbitals often changes a share by 10 to 60% of itself, and typically moves a centre by 0.1 eV, or by 0.3 for an early metal's d and 0.7 for a metal's p."}, "notes": ["Our DFT code projects the states on free atoms' orbitals, made orthogonal by Löwdin's method, and our own script averages over energy, so counts and shares are approximate.", "A shell's centre is the mean energy of the middle 80% of its filled states, over all its element's atoms, and its marks are the means around their 10% and 90% points. Its count includes its share of the bonds, so a formally empty shell has one too.", "Energies are from the Fermi level, and states are counted down to −12 eV, or −17 for Ti 3d, Ge 4s and Ge 4p. A shell may have gaps between its marks, so its centre is a mean and needn't be a level. Weight in a distant band can pull a mark far out, and the centre too.", "Densities of states are of both spins, and are converged to about 5%, except beside narrow peaks and in dips. Those at the Fermi level are averaged over about 0.1 eV, so beside a steep edge they take in its tail.", "The rest of the states lies in shells that aren't named, such as most elements' outer s, or in no orbital, as between the atoms. Most metals' empty p shells aren't projected on, so their neighbours' counts and shares take in part of that weight.", "The remaining notes are on the crystal's structure and ground state.", "r²SCAN puts the magnetic metals Cr, Fe and Co too low in energy beside many of their compounds, so one that has been made can seem unstable, most of all where that element is among its competing phases.", "r²SCAN can give a metal moments that are too large, or that the real one lacks, and can choose the wrong order."], "structure": {"cell": {"a": 5.991}, "sites": [["Ti", "4a", 0, 0, 0], ["Co", "4c", 0.25, 0.25, 0.25], ["Rh", "4d", 0.75, 0.75, 0.75], ["Ge", "4b", 0.5, 0.5, 0.5]], "relaxed_in": "r²SCAN", "starting_structure": "a calculated one from the Open Quantum Materials Database"}, "values": {"filled_shells": {"Ti 3d": {"electrons_per_atom": 2.9, "centre_eV": -2.86, "lower_mark_eV": -5.9, "upper_mark_eV": -0.7}, "Co 3d": {"electrons_per_atom": 7.8, "centre_eV": -2.71, "lower_mark_eV": -4.6, "upper_mark_eV": -1.3}, "Rh 4d": {"electrons_per_atom": 8.3, "centre_eV": -3.76, "lower_mark_eV": -5.7, "upper_mark_eV": -1.9}, "Ge 4s": {"electrons_per_atom": 1.4, "centre_eV": -10.39, "lower_mark_eV": -11.3, "upper_mark_eV": -5.6}, "Ge 4p": {"electrons_per_atom": 3.2, "centre_eV": -4.66, "lower_mark_eV": -6.7, "upper_mark_eV": -1.4}}, "states_at_the_fermi_level_per_eV_per_atom": 0.13, "mean_states_per_eV_per_atom_in_ranges_from_the_fermi_level": {"−1.5 to 0 eV": 0.48, "−0.3 to 0 eV": 0.17, "0 to 0.3 eV": 0.12, "0 to 1.5 eV": 0.98}, "shares_at_the_fermi_level_percent": {"Ti 3d": 51, "Rh 4d": 21, "Co 3d": 12, "Ge 4p": 8, "Ge 4s": 1, "the rest": 8}, "states_at_the_fermi_level_per_eV_per_atom_of_its_element": {"Ti 3d": 0.26, "Co 3d": 0.06, "Rh 4d": 0.11, "Ge 4s": 0.003, "Ge 4p": 0.041}}, "ground_state": {"method": "r²SCAN", "program": "our DFT code", "energy_above_hull_meV_per_atom": 34, "magnetic_order": "ferromagnetic"}, "notes_on_the_results": {"notes": ["Within 1.5 eV of the Fermi level the density of states, per eV and atom and averaged over about 0.1 eV, is highest (1.80) at +1.40 eV. Within 1.5 eV of the Fermi level it is lowest (0.12) at +0.05 eV."]}, "run_times": {"this_property": ["Our DFT code, r²SCAN single point with density of states (4 atoms, 10×10×10 k-mesh, 19×19×19 k-mesh for the density of states, spin-polarised): 51 s on 4 vCPUs (AMD EPYC)."]}}